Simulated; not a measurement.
{"formula": "Mg2Ga2SeS4", "space_group": "P-3m1", "property": "Bader charges", "method": {"name": "r²SCAN+rVV10, with Bader's analysis of the density", "program": "our DFT code", "known_error": "In our tests on over 100 crystals, our DFT code's and VASP's mean charges of an element differed by 0.01 e in the median, and by about 0.3 e at most, in perchlorates, where our DFT code's match a calculation with all the electrons."}, "notes": ["Sites are numbered by element in the order of the structure's list, and are given only where an element's atoms differ by 0.05 e or more.", "A Bader charge is not an oxidation state: in a salt it's usually smaller, and in an alloy it also counts how the atoms share the space.", "Our own script averages the atoms' charges, and gives any maximum of the density on a bond between two like atoms of a non-metal or metalloid to those atoms."], "caution": "The crystal's structure or ground state is in some doubt; see the notes after the results.", "structure": {"cell": {"a": 3.734, "c": 15.343}, "sites": [["Mg", "2d", "1/3", "2/3", 0.1056], ["Ga", "2d", "1/3", "2/3", 0.6661], ["Se", "1a", 0, 0, 0], ["S", "2d", "1/3", "2/3", 0.3971], ["S", "2d", "1/3", "2/3", 0.8084]], "relaxed_in": "r²SCAN+rVV10", "starting_structure": "a calculated one, made by putting other elements into a structure from the Materials Project or the Crystallography Open Database and relaxing it with the learned potential PET-OMat"}, "values": {"mean_charges_e": {"Mg": 1.69, "Ga": 1.31, "Se": -1.63, "S": -1.09}, "charges_of_unlike_sites_e": {"S1": -0.89, "S2": -1.3}, "mean_basin_volumes_Å3": {"Mg": 5.6, "Ga": 12.9, "Se": 32.2, "S": 29.0}}, "ground_state": {"method": "r²SCAN+rVV10", "program": "our DFT code", "energy_above_hull_meV_per_atom": 42, "magnetic_order": "none"}, "notes_on_the_results": {"notes": ["The remaining notes are on the crystal's structure and ground state.", "At its size, the gap in r²SCAN+rVV10 is typically 20 to 40% too narrow, by our tests, and can be under half the real one."]}, "run_times": {"this_property": ["Our DFT code, r²SCAN+rVV10 single point with Bader charges (9 atoms, 300 k-points): 15 s on 4 vCPUs (AMD EPYC)."]}}